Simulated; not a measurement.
{"formula": "MgF2·2H2O", "space_group": "C2/m", "property": "refractive index and optical absorption", "method": {"name": "r²SCAN+rVV10 by independent particles, moved to HSE06's gap, without excitons, local fields, phonons or spin–orbit coupling", "program": "dft", "known_error": "In our tests on 54 crystals with direct gaps over 1.2 eV, it missed the refractive index measured below the gap by 3% on average, while Abbe numbers were about a quarter too high, and absorption near the edge was often only half the measured."}, "notes": ["Local fields would lower the index and the absorption most for light polarised perpendicular to its chains.", "The onsets share the error of HSE06's gap. In our tests on 19 crystals other than halides to which it gave over 6 eV, HSE06 missed the measured gap, mostly an edge of absorption, by 0.65 eV on average, and was usually too narrow.", "The remaining notes are on the crystal's structure and ground state.", "The gap in r²SCAN+rVV10 is typically 20 to 30% too narrow, by our tests."], "structure": {"cell": {"a": 6.287, "b": 7.692, "c": 3.034, "beta": 101.51}, "sites": [["Mg", "2a", 0, 0, 0], ["O", "4g", 0, 0.265, 0], ["H", "8j", 0.1046, 0.3404, 0.1908], ["F", "4i", 0.2129, 0, 0.5782]], "relaxed_in": "r²SCAN+rVV10", "starting_structure": "a calculated one, made by putting other elements into a structure from the Materials Project or the Crystallography Open Database and relaxing it with the learned potential PET-OMat"}, "values": {"refractive_index_at_long_wavelengths": 1.42, "electronic_permittivity": 2.03, "refractive_index_at_589_nm": 1.43, "refractive_index_at_589_nm_by_polarisation": {"at 30° from c": 1.39, "along b": 1.44, "at 42° from a": 1.46}, "birefringence_at_long_wavelengths": 0.065, "birefringence_at_589_nm": 0.065, "abbe_number": 110, "onset_of_direct_absorption_at_1_per_μm_eV": 7.75, "onset_above_band_gap_eV": 0.05, "onset_of_direct_absorption_at_10_per_μm_eV": 9.54, "direct_absorption_at_589_nm_per_μm": 0, "efficiency_of_an_ideal_solar_cell_0.5_μm_thick_by_direct_absorption_percent": 0.0}, "ground_state": {"method": "r²SCAN+rVV10", "program": "dft", "energy_above_hull_meV_per_atom": 13, "magnetic_order": "none"}, "notes_on_the_results": {"notes": ["Every transition is moved up by 1.41 eV, which makes the least direct gap 7.70 eV, as in HSE06. That is also its band gap.", "The transition across r²SCAN+rVV10's least direct gap, at Γ, is allowed: its Kane energy 2|p|²/m is 1.81 eV, as a mean over polarisations.", "Some polarisation reaches 1 per μm at 7.70 eV, and at 9.50 eV all of them do, a spread of 1.80 eV. The first polarisation lies at 37° from c and the last at 49° from a, 90° apart.", "Up to 15 eV, the mean ε₂, smoothed by 0.1 eV, has a peak of 1.5 at 14.0 eV."]}, "run_times": {"this_property": ["HSE06 single point with band energies (9 atoms, 81 k-points, bands at 4 k-points): 14 s on 16 vCPUs (Intel Xeon).", "r²SCAN+rVV10 single point with independent-particle optics (9 atoms, 216 k-points, 108-point k-mesh for the optics, 42 bands, k·p interpolation between the k-points): 17 s on 4 vCPUs (Intel Xeon).", "r²SCAN+rVV10 single point with independent-particle optics (9 atoms, 216 k-points, 1 k-point for the optics, 16 empty bands): 10 s on 4 vCPUs (Intel Xeon).", "Together these used 5.5 vCPU-minutes."]}}